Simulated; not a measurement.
{"formula": "Rh2VSn", "space_group": "I4/mmm", "property": "phonon-limited electrical resistivity", "method": {"name": "An attempt at harmonic phonons and their coupling to each spin's electrons by linear response in PBEsol, without spin–orbit coupling, and then at the Boltzmann equation with the spins held as they came out, whose result our own script scales to the converged plasma energies", "program": "dft"}, "notes": ["Magnons and disorder of the spins are left out. They add to the resistivity and mix the two spins' currents, the more so the nearer the ordering temperature is, which isn't calculated here.", "These numbers are for spins that are held in order, which can itself make directions differ. If the real crystal orders only below 300 K, or not at all, then at 300 K its current isn't polarised, and any disordered moments may scatter more than the phonons do.", "It's in PBEsol since we don't run r²SCAN's linear response on magnets.", "The remaining notes are on the crystal's structure and ground state.", "r²SCAN can give a metal moments that are too large, or that the real one lacks, and can choose the wrong order."], "caution": "Some of these results are doubtful; see the notes after them.", "structure": {"cell": {"a": 4.121, "c": 7.176}, "sites": [["Rh", "4d", 0, 0.5, 0.25], ["V", "2a", 0, 0, 0], ["Sn", "2b", 0, 0, 0.5]], "relaxed_in": "r²SCAN", "starting_structure": "a measured one from the Crystallography Open Database"}, "values": {"resistivity_300K_microohm_cm": null}, "ground_state": {"method": "r²SCAN", "program": "dft", "energy_above_hull_meV_per_atom": 0, "magnetic_order": "antiferromagnetic"}, "notes_on_the_results": {"notes": ["No value is given. PBEsol loses or turns 40% of its moments, so the response would be of another state than the ground state's. Either state may be the real one.", "The run's numbers follow all the same. They may be far off.", "The DFT code relaxed the crystal again in PBEsol, starting from the ground state's magnetic order, where its volume is 2.7% smaller and its cell's proportions change by 5%. The moments within its atoms' spheres are 40% below the ground state's. Linear response gave its harmonic phonons and their coupling to each spin's electrons, on a mesh that stands for a supercell 14 Å wide.", "With the spins held as they came out, the Boltzmann equation gives a perfect crystal 137 μΩ cm from phonons at 300 K, as the inverse of its mean conductivity. It is 149 in the plane of a and b, and 117 along c. The mean free path, weighted by the current, is 3.14 nm.", "Carriers, in PBEsol: those of each spin have a plasma energy of 1.18 eV and 0.55 states per eV per atom, with λ = 0.32 and λ_tr = 0.42. λ_tr counts each collision by how much it turns the current.", "The two spins conduct alike along every direction, so the current isn't polarised.", "By Drude's formula, the resistivity is scaled from the plasma energies on the Fermi surface's mesh to the converged ones. On half as many points along each axis of that mesh, it differs by up to 12%. For a spin that carries much of the current, the density of states on the mesh for the Fermi surface is 7% below the converged one, so λ is probably about as much too low. There were 2 runs, in which the phonons' mesh, the k-points and the Fermi surface's mesh stood for supercells of the following widths. At 14, 28 and 85 Å, the Fermi surface wasn't well resolved. The run at 14, 28 and 113 Å gave this result. The phonons' own mesh wasn't refined. The phonons were calculated directly at none of the wavevectors that would double the magnetic cell, so an instability there could be missed.", "The remaining notes are on the crystal's structure and ground state.", "Learned potentials relaxed some other structures of this formula and put them higher, and DFT didn't calculate them, so one may still be lower."], "on_the_method": {"known_error": "It leaves out magnons and disorder of the spins, and in our tests it gave 0.24 to 0.79 times the measured resistivities of seven magnets that are ordered at 300 K, and Fe's current a polarisation of 21%, against 77% measured in a film (arXiv:2412.20531). Those runs had passed the checks that this one failed."}}, "run_times": {"this_property": ["PBEsol single point (16 atoms, 36 k-points, spin-polarised): 22 s on 4 vCPUs (Intel Xeon).", "PBEsol single point (16 atoms, 392 k-points, spin-polarised): 10 s on 16 vCPUs (AMD EPYC).", "PBEsol relaxation (16 atoms, 200 k-points, spin-polarised, 6 steps): 26 s on 16 vCPUs (Intel Xeon).", "PBEsol DFPT electron–phonon coupling with its ground state and Boltzmann resistivity, 2 runs (16 atoms, 72 k-points, 9-point q-mesh, spin-polarised): 2.9 h (1,944-point fine k- and q-mesh) and 2.9 h (4,608-point fine k- and q-mesh) on 60 vCPUs (Intel Xeon).", "Together these used 350 vCPU-hours."]}}